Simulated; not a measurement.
{"formula": "TlUO2(HSeO3)(SeO3)", "space_group": "P2_1/c", "property": "orbital make-up of the electronic states", "method": {"name": "r²SCAN, with Löwdin's projections of the states", "program": "our DFT code", "known_error": "In our tests on 61 crystals, our DFT code and VASP agreed within 0.05 eV on a centre and 1 point on a share nine times in ten, but another choice of orbitals often changes a share by 10 to 60% of itself, and typically moves a centre by 0.1 eV, or by 0.3 for an early metal's d and 0.7 for a metal's p."}, "notes": ["Our DFT code projects the states on free atoms' orbitals, made orthogonal by Löwdin's method, and our own script averages over energy, so counts and shares are approximate.", "A shell's centre is the mean energy of the middle 80% of its filled states, over all its element's atoms, and its marks are the means around their 10% and 90% points. Its count includes its share of the bonds, so a formally empty shell has one too.", "Energies are from the valence-band top, and states are counted down to −12 eV, or −17 for Tl 6s. A shell may have gaps between its marks, so its centre is a mean and needn't be a level. Weight in a distant band can pull a mark far out, and the centre too.", "In reality the 5f states of U are much changed by spin–orbit coupling and by correlation, which are left out, so their figures are only a rough guide.", "The shares of the highest filled and the lowest empty state are means over any states that are degenerate with them. Those within 0.3 eV can differ, since a flatter band nearby can outweigh that state.", "The rest of the states lies in shells that aren't named, such as most elements' outer s, or in no orbital, as between the atoms. Most metals' empty p shells aren't projected on, so their neighbours' counts and shares take in part of that weight.", "The d shell of U is wide enough to take in part of the neighbours' states, so its weight in the filled states can be too high.", "These states are calculated without spin–orbit coupling, which would split Se 4p and Tl 6p.", "The remaining notes are on the crystal's structure and ground state.", "Where empty 5f levels set the gap, that in r²SCAN can be far narrower than a hybrid functional's, and we haven't tested it against measurement.", "With spin–orbit coupling a gap in r²SCAN is usually too narrow, so it needn't be nearer the real one than the gap without."], "caution": "Some of these results are doubtful; see the notes after them.", "structure": {"cell": {"a": 8.458, "b": 10.281, "c": 12.395, "beta": 126.98}, "sites": [["Tl", "4e", 0.232, 0.0559, 0.453], ["U", "4e", 0.3098, 0.7106, 0.6849], ["H", "4e", 0.0866, 0.1502, 0.8278], ["Se", "4e", 0.2115, 0.1222, 0.0961], ["Se", "4e", 0.3069, 0.03, 0.8164], ["O", "4e", 0.0479, 0.1996, 0.9457], ["O", "4e", 0.1032, 0.1355, 0.756], ["O", "4e", 0.1763, 0.5974, 0.215], ["O", "4e", 0.2089, 0.5313, 0.5419], ["O", "4e", 0.3098, 0.6093, 0.8032], ["O", "4e", 0.3217, 0.6967, 0.0673], ["O", "4e", 0.3851, 0.1025, 0.7346], ["O", "4e", 0.4268, 0.1752, 0.1279]], "relaxed_in": "r²SCAN", "starting_structure": "a calculated one from the Materials Project"}, "values": {"filled_shells": {"Tl 6s": {"electrons_per_atom": 1.9, "centre_eV": -2.18, "lower_mark_eV": -4.1, "upper_mark_eV": -0.2}, "Tl 6p": {"electrons_per_atom": 0.5, "centre_eV": -2.53, "lower_mark_eV": -7.3, "upper_mark_eV": -0.5}, "U 6d": {"electrons_per_atom": 1.7, "centre_eV": -3.51, "lower_mark_eV": -6.1, "upper_mark_eV": -2.0}, "U 5f": {"electrons_per_atom": 2.6, "centre_eV": -1.83, "lower_mark_eV": -3.8, "upper_mark_eV": -0.5}, "H 1s": {"electrons_per_atom": 0.3, "centre_eV": -6.71, "lower_mark_eV": -10.6, "upper_mark_eV": -3.0}, "Se 4p": {"electrons_per_atom": 2.1, "centre_eV": -4.65, "lower_mark_eV": -6.7, "upper_mark_eV": -1.1}, "O 2p": {"electrons_per_atom": 4.7, "centre_eV": -2.55, "lower_mark_eV": -6.0, "upper_mark_eV": -0.6}}, "shares_within_0.3_eV_of_the_valence_band_top_percent": {"O 2p": 62, "Tl 6s": 13, "U 5f": 8, "Se 4p": 7, "Tl 6p": 1, "the rest": 9}, "shares_within_0.3_eV_of_the_conduction_band_bottom_percent": {"U 5f": 94, "O 2p": 3, "Se 4p": 1, "U 6d": 1, "the rest": 1}, "shares_of_the_highest_filled_state_percent": {"O 2p": 58, "Tl 6s": 15, "U 5f": 8, "Se 4p": 8, "Tl 6p": 1, "the rest": 10}, "shares_of_the_lowest_empty_state_percent": {"U 5f": 97, "O 2p": 1, "Se 4p": 1, "the rest": 1}}, "ground_state": {"method": "r²SCAN", "program": "our DFT code", "energy_above_hull_meV_per_atom": 0, "magnetic_order": "none"}, "notes_on_the_results": {"notes": ["What a shell has below the lowest energy that is counted, as in the 2s bands of N, O and F, is left out, so its count can be short. That limit may run through a band here, so the marks and centres of H 1s may depend on it.", "The remaining notes are on the crystal's structure and ground state.", "The ground state's band edges weren't searched for again with spin–orbit coupling, so its gap with that may be too wide."]}, "run_times": {"this_property": ["Our DFT code, r²SCAN single point with density of states (52 atoms, 3×3×3 k-mesh, 252-point k-mesh for the density of states): 6.3 min on 16 vCPUs (Intel Xeon)."]}}